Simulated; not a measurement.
{"formula": "CaYIr4", "space_group": "F-43m", "property": "Bader charges", "method": {"name": "r²SCAN, with Bader's analysis of the density", "program": "our DFT code", "known_error": "In our tests on over 100 crystals, our DFT code's and VASP's mean charges of an element differed by 0.01 e in the median, and by about 0.3 e at most, in perchlorates, where our DFT code's match a calculation with all the electrons."}, "notes": ["A Bader charge is not an oxidation state: in a salt it's usually smaller, and in an alloy it also counts how the atoms share the space.", "Our own script averages the atoms' charges, and gives any maximum of the density on a bond between two like atoms of a non-metal or metalloid to those atoms.", "Electrons between the atoms, as in an electride, count as an atom's unless the density has a maximum there.", "The values leave out spin–orbit coupling."], "values": {"mean_charges_e": {"Ca": 1.35, "Y": 1.78, "Ir": -0.78}, "mean_basin_volumes_Å3": {"Ca": 11.9, "Y": 14.2, "Ir": 20.2}}, "structure": {"cell": {"a": 7.531}, "sites": [["Ca", "4a", 0, 0, 0], ["Y", "4c", 0.25, 0.25, 0.25], ["Ir", "16e", 0.6251, 0.6251, 0.6251]], "relaxed_in": "r²SCAN", "starting_structure": "a calculated one from the Alexandria database"}, "ground_state": {"method": "r²SCAN", "program": "our DFT code", "energy_above_hull_meV_per_atom": 0, "magnetic_order": "none"}, "run_times": {"this_property": ["Our DFT code, r²SCAN single point with Bader charges (6 atoms, 1,024 k-points): 11 s on 4 vCPUs (AMD EPYC)."]}}